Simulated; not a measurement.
{"formula": "V5CrFe2", "space_group": "I4/mmm", "property": "optical response and colour of a metal", "method": {"name": "r²SCAN", "program": "dft", "known_error": "In our tests on 21 metals, its reflectance near 633 nm missed the measured one by 4 percentage points in the median, but by 19 to 28 in copper, TiN and AuAl₂, and in an earlier test by 38 in VN."}, "notes": ["The spectrum is that of independent particles, without local fields or spin–orbit coupling. The free electrons' damping isn't calculated, but taken as 0.1 eV. The transitions between bands are smeared by 0.1 eV, and their lifetimes, which would smooth peaks and dips, are left out.", "A reflectance is a flat surface's at normal incidence, and the colour is that of its mirror reflection in daylight. They and ε are means over polarisations. The film is free-standing and has that mean ε, and the sunlight is AM1.5G. The sphere is far smaller than the wavelength, and a value for a range is a mean over photon energy. The dip is the lowest clear local minimum from 390 to 750 nm, and its place is only rough.", "These are the figures of the magnetic order that is given, and can change much with that order. The plasma energy and colour can be far off if the moments are false.", "The lowest plasmon is taken as the first energy at which ε₁ rises through zero with an ε₂ under 2, or under 5 if that zero is sharp. The strongest peak of energy loss can lie far higher. Over 8 eV ε₁ often grazes zero, so the plasmon can be many eV wide, and another zero could have counted. Its energy hasn't been tested against measurement.", "The remaining notes are on the crystal's structure and ground state.", "r²SCAN can give a metal moments that are too large, or that the real one lacks, and can choose the wrong order."], "values": {"unscreened_plasma_energy_of_free_electrons_eV": 4.66, "least_unscreened_plasma_energy_over_polarisations_eV": 4.53, "polarisation_of_plasmon_and_onset": "none, as they are those of the mean ε", "lowest_plasmon_eV": 10.83, "interband_onset_eV": null, "reflectance_percent": {"450 nm": 58, "550 nm": 58, "633 nm": 55, "650 nm": 55}, "permittivity_at_633_nm": {"ε1": 7.8, "ε2": 28}, "dip_in_reflectance": {"wavelength_nm": 650, "reflectance_percent": 55}, "interband_ε2": {"0.5 eV": 53, "0.75 eV": 44, "1 eV": 41, "1.25 eV": 36, "1.5 eV": 30, "2 eV": 28, "3 eV": 25, "5 eV": 9.5}, "colour_CIELAB": {"L*": 80, "a*": -1, "b*": -1, "C*": 1}, "sunlight_absorbed_by_an_opaque_piece_percent": 40, "daylight_through_a_10_nm_film_percent": 14, "width_of_hyperbolic_range_eV": 0.0, "absorption_of_a_small_sphere_in_water_um2_per_um3": {"400 to 700 nm": 8.9, "700 to 1350 nm": 4.1}, "mean_interband_ε2_from_800_to_2500_nm": 40}, "structure": {"cell": {"a": 4.176, "c": 11.67}, "sites": [["V", "2a", 0, 0, 0], ["V", "8g", 0, 0.5, 0.1256], ["Cr", "2b", 0, 0, 0.5], ["Fe", "4e", 0, 0, 0.2506]], "relaxed_in": "r²SCAN", "starting_structure": "a calculated one from the Alexandria database"}, "ground_state": {"method": "r²SCAN", "program": "dft", "energy_above_hull_meV_per_atom": 0, "magnetic_order": "ferrimagnetic"}, "notes_on_the_results": {"notes": ["The free electrons' plasma energy is 4.66 eV (4.7 across c and 4.5 along c). The mean ε₁ first rises through zero at 0.91 eV, but with an ε₂ of 44 that is too damped to count as a plasmon. The lowest zero that is sharp, or has little loss, is the plasmon at 10.83 eV.", "The mean ε₂ of the transitions between bands is already over 1 at 0.3 eV, the lowest energy that is looked at, so no onset is given. A clear window, in which it stays under 1 just above the plasmon, is looked for only where the plasmon lies under 5 eV.", "The absorption of a small sphere of it in water has no strong, clear peak between 0.5 and 5 eV, but rises to 41 μm² per μm³ by 5 eV. The sphere's plasmon needs ε₁ near −3.5 and a small ε₂.", "From 2.74 eV to 3.12 eV, ε₁ is negative for one polarisation and positive for another, and that is the widest of several such stretches. But to count as hyperbolic it has to be larger in size than ε₂ in both, and no such range is 0.05 eV wide. Within that stretch it comes nearest at 2.96 eV, where ε is −2.4 + 25i across c and 2.6 + 27i along c."]}, "run_times": {"this_property": ["r²SCAN single point with independent-particle optics (8 atoms, 864 k-points, 131 bands, k·p interpolation between the k-points, spin-polarised): 3.9 min on 4 vCPUs (AMD EPYC)."]}}